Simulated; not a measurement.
{"formula": "C13H10INO4", "space_group": "P-1", "property": "electric field gradients and quadrupole couplings", "method": {"name": "r²SCAN+rVV10", "program": "dft", "known_error": "In our tests on 74 crystals, 83 quadrupole couplings of various elements lay typically 10% from the measured ones, and within 25% four times in five, though small ones can be far off."}, "notes": ["The gradients are for atoms at rest. Vzz is the tensor's principal value of largest size. A coupling is the size of eQVzz/h, for the isotope's tabulated quadrupole moment Q (Stone, IAEA, INDC(NDS)-0833, 2021). A site's number counts its element's sites in the structure's order.", "Spin–orbit coupling is left out, which can move the gradients at and beside I. In our tests it moved some heavy elements' by next to nothing, and Bi's in Bi₂Se₃ by over half.", "Our tests had no ²H, and no ¹⁴N in a molecule. Where water or a CH₃, NH₃ or NH₄ group turns, a measured coupling is an average, and can be far smaller.", "The remaining notes are on the crystal's structure and ground state.", "In a crystal of molecules, the gap in r²SCAN+rVV10 was typically 35 to 45% narrower than by G₀W₀ in our tests."], "structure": {"cell": {"a": 7.525, "b": 7.755, "c": 11.039, "alpha": 85.59, "beta": 81.68, "gamma": 73.69}, "sites": [["C", "2i", 0.0207, 0.4498, 0.2748], ["C", "2i", 0.0617, 0.9322, 0.2438], ["C", "2i", 0.0569, 0.7684, 0.0664], ["C", "2i", 0.1177, 0.5967, 0.8706], ["C", "2i", 0.1286, 0.9911, 0.7527], ["C", "2i", 0.1367, 0.1534, 0.9282], ["C", "2i", 0.1526, 0.4626, 0.3578], ["C", "2i", 0.1539, 0.812, 0.1541], ["C", "2i", 0.1654, 0.6492, 0.9727], ["C", "2i", 0.2283, 0.0335, 0.8378], ["C", "2i", 0.2595, 0.913, 0.5494], ["C", "2i", 0.2604, 0.484, 0.7832], ["C", "2i", 0.3911, 0.7599, 0.4815], ["H", "2i", 0.1034, 0.5926, 0.4005], ["H", "2i", 0.1344, 0.9714, 0.3103], ["H", "2i", 0.1605, 0.3565, 0.4298], ["H", "2i", 0.2123, 0.186, 0.9953], ["H", "2i", 0.2913, 0.447, 0.3074], ["H", "2i", 0.3031, 0.752, 0.1501], ["H", "2i", 0.3126, 0.5955, 0.9827], ["H", "2i", 0.3676, 0.6323, 0.5176], ["H", "2i", 0.3835, 0.7768, 0.3837], ["H", "2i", 0.4675, 0.2415, 0.5041], ["O", "2i", 0.1627, 0.4589, 0.6906], ["O", "2i", 0.1973, 0.064, 0.5102], ["O", "2i", 0.221, 0.8607, 0.6696], ["O", "2i", 0.4264, 0.421, 0.7793], ["N", "2i", 0.0542, 0.3661, 0.1738], ["I", "2i", 0.4864, 0.0971, 0.1707]], "relaxed_in": "r²SCAN+rVV10", "starting_structure": "a measured one from the Crystallography Open Database"}, "values": {"sites": {"C1": {"Vzz_1e21_V_per_m2": -4.02, "asymmetry": 0.09}, "C2": {"Vzz_1e21_V_per_m2": 2.68, "asymmetry": 0.28}, "C3": {"Vzz_1e21_V_per_m2": 2.39, "asymmetry": 0.35}, "C4": {"Vzz_1e21_V_per_m2": -1.75, "asymmetry": 0.1}, "C5": {"Vzz_1e21_V_per_m2": -3.35, "asymmetry": 0.65}, "C6": {"Vzz_1e21_V_per_m2": 2.84, "asymmetry": 0.3}, "C7": {"Vzz_1e21_V_per_m2": 1.32, "asymmetry": 0.28}, "C8": {"Vzz_1e21_V_per_m2": 3.31, "asymmetry": 0.12}, "C9": {"Vzz_1e21_V_per_m2": 3.56, "asymmetry": 0.2}, "C10": {"Vzz_1e21_V_per_m2": -2.64, "asymmetry": 0.35}, "C11": {"Vzz_1e21_V_per_m2": -4.22, "asymmetry": 0.71}, "C12": {"Vzz_1e21_V_per_m2": -3.88, "asymmetry": 0.47}, "C13": {"Vzz_1e21_V_per_m2": 1.2, "asymmetry": 0.57}, "H1": {"Vzz_1e21_V_per_m2": 2.79, "asymmetry": 0.04, "isotope": "2H", "quadrupole_coupling_size_MHz": 0.193, "highest_NQR_line_MHz": 0.146}, "H2": {"Vzz_1e21_V_per_m2": 2.81, "asymmetry": 0.06, "isotope": "2H", "quadrupole_coupling_size_MHz": 0.194, "highest_NQR_line_MHz": 0.149}, "H3": {"Vzz_1e21_V_per_m2": 2.68, "asymmetry": 0.04, "isotope": "2H", "quadrupole_coupling_size_MHz": 0.185, "highest_NQR_line_MHz": 0.141}, "H4": {"Vzz_1e21_V_per_m2": 2.83, "asymmetry": 0.06, "isotope": "2H", "quadrupole_coupling_size_MHz": 0.196, "highest_NQR_line_MHz": 0.15}, "H5": {"Vzz_1e21_V_per_m2": 2.75, "asymmetry": 0.04, "isotope": "2H", "quadrupole_coupling_size_MHz": 0.19, "highest_NQR_line_MHz": 0.144}, "H6": {"Vzz_1e21_V_per_m2": 2.75, "asymmetry": 0.08, "isotope": "2H", "quadrupole_coupling_size_MHz": 0.19, "highest_NQR_line_MHz": 0.146}, "H7": {"Vzz_1e21_V_per_m2": 2.77, "asymmetry": 0.08, "isotope": "2H", "quadrupole_coupling_size_MHz": 0.191, "highest_NQR_line_MHz": 0.147}, "H8": {"Vzz_1e21_V_per_m2": 2.81, "asymmetry": 0.04, "isotope": "2H", "quadrupole_coupling_size_MHz": 0.194, "highest_NQR_line_MHz": 0.147}, "H9": {"Vzz_1e21_V_per_m2": 2.82, "asymmetry": 0.03, "isotope": "2H", "quadrupole_coupling_size_MHz": 0.195, "highest_NQR_line_MHz": 0.147}, "H10": {"Vzz_1e21_V_per_m2": 2.74, "asymmetry": 0.03, "isotope": "2H", "quadrupole_coupling_size_MHz": 0.189, "highest_NQR_line_MHz": 0.143}, "O1": {"Vzz_1e21_V_per_m2": 12.5, "asymmetry": 0.35, "isotope": "17O", "quadrupole_coupling_size_MHz": 7.74, "highest_NQR_line_MHz": 2.27}, "O2": {"Vzz_1e21_V_per_m2": -14.9, "asymmetry": 0.07, "isotope": "17O", "quadrupole_coupling_size_MHz": 9.23, "highest_NQR_line_MHz": 2.77}, "O3": {"Vzz_1e21_V_per_m2": 16.1, "asymmetry": 0.56, "isotope": "17O", "quadrupole_coupling_size_MHz": 9.99, "highest_NQR_line_MHz": 2.84}, "O4": {"Vzz_1e21_V_per_m2": -13.9, "asymmetry": 0.04, "isotope": "17O", "quadrupole_coupling_size_MHz": 8.6, "highest_NQR_line_MHz": 2.58}, "N": {"Vzz_1e21_V_per_m2": -7.09, "asymmetry": 0.25, "isotope": "14N", "quadrupole_coupling_size_MHz": 3.5, "highest_NQR_line_MHz": 2.84}, "I": {"Vzz_1e21_V_per_m2": 115, "asymmetry": 0.15, "Vzz_axis": "towards a neighbouring C", "isotope": "127I", "quadrupole_coupling_size_MHz": 1918, "highest_NQR_line_MHz": 573}}}, "ground_state": {"method": "r²SCAN+rVV10", "program": "dft", "energy_above_hull_meV_per_atom": 271, "magnetic_order": "none"}, "notes_on_the_results": {"notes": ["By Löwdin's projections, I's p orbital along the axis of Vzz holds 1.06 electrons, and the two across it 1.94 each on average. These counts move charge from anions to cations, so they compare only between sites with like neighbours, and to about 0.03 electron. In our tests such counts followed large changes of a gradient, but not always those of about 10%."]}, "run_times": {"this_property": ["r²SCAN+rVV10 single point with electric field gradients (58 atoms, 75 k-points): 52 s on 16 vCPUs (Intel Xeon).", "r²SCAN+rVV10 single point (58 atoms, 75 k-points): 31 s on 16 vCPUs (AMD EPYC).", "Together these used 22 vCPU-minutes."]}}